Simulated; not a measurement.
{"formula": "Li2BaP2O7", "space_group": "C2/c", "property": "Bader charges", "method": {"name": "r²SCAN, with Bader's analysis of the density", "program": "our DFT code", "known_error": "In our tests on over 100 crystals, our DFT code's and VASP's mean charges of an element differed by 0.01 e in the median, and by about 0.3 e at most, in perchlorates, where our DFT code's match a calculation with all the electrons."}, "notes": ["A Bader charge is not an oxidation state: in a salt it's usually smaller, and in an alloy it also counts how the atoms share the space.", "Our own script averages the atoms' charges, and gives any maximum of the density on a bond between two like atoms of a non-metal or metalloid to those atoms.", "The remaining notes are on the crystal's structure and ground state.", "The gap in r²SCAN is typically 20 to 30% too narrow, by our tests."], "structure": {"cell": {"a": 7.095, "b": 12.13, "c": 13.855, "beta": 90.73}, "sites": [["Li", "4e", 0, 0.232, 0.25], ["Li", "4e", 0, 0.7665, 0.25], ["Li", "8f", 0.036, 0.2332, 0.5095], ["Ba", "8f", 0.1833, 0.0268, 0.1206], ["P", "8f", 0.1788, 0.3948, 0.62], ["P", "8f", 0.2184, 0.3686, 0.1348], ["O", "8f", 0.0041, 0.3248, 0.6348], ["O", "8f", 0.0857, 0.274, 0.1118], ["O", "8f", 0.0895, 0.4806, 0.1219], ["O", "8f", 0.1224, 0.1138, 0.9362], ["O", "8f", 0.1732, 0.1107, 0.3002], ["O", "8f", 0.2173, 0.1352, 0.7603], ["O", "8f", 0.2387, 0.1258, 0.4789]], "relaxed_in": "r²SCAN", "starting_structure": "a measured one from the Crystallography Open Database"}, "values": {"mean_charges_e": {"Li": 0.91, "Ba": 1.71, "P": 3.85, "O": -1.6}, "mean_basin_volumes_Å3": {"Li": 3.1, "Ba": 24.1, "P": 2.8, "O": 16.2}}, "ground_state": {"method": "r²SCAN", "program": "our DFT code", "energy_above_hull_meV_per_atom": 0, "magnetic_order": "none"}, "run_times": {"this_property": ["Our DFT code, r²SCAN single point with Bader charges (48 atoms, 75 k-points): 34 s on 16 vCPUs (AMD EPYC)."]}}